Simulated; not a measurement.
{"formula": "Sc3MgRu", "space_group": "Pmma", "property": "relaxed structure and formation energy", "method": {"name": "r²SCAN", "program": "dft", "known_error": "On alloys and other crystals with few anions or none in our tests, it missed measured formation enthalpies by 0.05 eV per atom and volumes by 1.5% on average. Its competing phases and elements may have used any of our builds. Put on one zero, their energies agreed within 0.13 meV per atom in nine of ten, but about one magnetic run in fifty ended in another state."}, "notes": ["A learned potential took the relaxation's first steps, and DFT finished it. No distortion of lower symmetry was looked for, except any that an order of spins or orbitals brings, so the crystal may be unstable against one.", "The hull is built from a list of measured and predicted phases of these elements, in the same method. Most of those were relaxed by a learned potential and then loosely by DFT, which in a few left the potential's cell as it was.", "In our tests the cohesive energies of 22 transition metals missed by 0.4 eV per atom on average, and a compound carries its elements' errors in proportion.", "The states at the Fermi level are averaged over about 0.1 eV.", "A label such as Sc1 counts that element's sites, in the structure's order.", "The formation energy is relative to hcp Sc (ferromagnetic in r²SCAN, unlike the real metal; the moments lower that metal by about 40 meV per Sc atom), hcp Mg and hcp Ru.", "Our list of phases has no other structure of this formula, so none was compared."], "values": {"formation_energy_eV_per_atom": -0.272, "energy_above_hull_meV_per_atom": 68, "cohesive_energy_eV_per_atom": 4.29, "band_gap_eV": 0.0, "states_at_fermi_level_per_eV_per_atom": 0.65, "unenhanced_sommerfeld_coefficient_mJ_per_K2_per_mol_of_atoms": 1.52, "density_g_per_cm3": 4.03, "volume_Å3_per_atom": 21.45, "magnetic_order": "none", "dimensions_of_bonding": 3, "is_polar": false, "nearest_neighbours_Å": {"Sc–Ru": 2.71, "Mg–Mg": 3.17}, "neighbours": {"Sc1": "4 Ru at 2.77 Å, 6 Sc (2 at 3.13, 2 at 3.17 and 2 at 3.19 Å) and 2 Mg at 3.21 Å", "Sc2": "2 Ru at 2.71 Å (72° apart), 5 Sc at 3.13 to 3.29 Å and 4 Mg (2 at 3.22 and 2 at 3.31 Å)", "Mg": "2 Mg at 3.17 Å and 10 Sc (2 at 3.21, 4 at 3.22 and 4 at 3.31 Å)", "Ru": "8 Sc (4 at 2.71 and 4 at 2.77 Å) and 2 Ru at 3.17 Å"}, "shortest_distances_of_other_pairs_Å": {"Mg–Ru": 3.86}, "lowest_mixture_of_other_formulas": [{"formula": "Sc2MgRu", "space_group": "P4/mmm", "share_of_atoms": 0.8, "formation_energy_eV_per_atom": -0.425, "structure_is_from": "the Materials Project"}, {"formula": "Sc", "share_of_atoms": 0.2}], "energy_above_that_mixture_meV_per_atom": 68}, "structure": {"cell": {"a": 8.978, "b": 3.172, "c": 7.532}, "sites": [["Sc", "2e", 0.25, 0, 0.0464], ["Sc", "4i", 0.0421, 0, 0.7128], ["Mg", "2f", 0.25, 0.5, 0.4169], ["Ru", "2b", 0, 0.5, 0]], "relaxed_in": "r²SCAN", "before_relaxation": {"source": "a calculated one from the Alexandria database", "space_group": "Pmma", "cell": {"a": 8.988, "b": 3.186, "c": 7.52}, "sites": [["Sc", "2e", 0.25, 0, 0.0462], ["Sc", "4i", 0.0428, 0, 0.7111], ["Mg", "2f", 0.25, 0.5, 0.4168], ["Ru", "2b", 0, 0.5, 0]]}}, "notes_on_the_results": {"notes": ["No lower state came from starting with parallel or opposed spins."]}, "run_times": {"relaxation_and_ground_state": ["The learned potential PET-MAD, first guess at the structure, which DFT may not use (10 atoms): 11 s on 4 vCPUs (AMD EPYC).", "r²SCAN single point, 11 runs (10 atoms): from 14 s (162 k-points, light settings) to 51 s (162 k-points, spin-polarised, light settings) on 4 vCPUs (Intel Xeon), summing to 6.0 min.", "r²SCAN single point, 3 runs (spin-polarised, light settings): from 15 s (10 atoms, 162 k-points) to 24 s (20 atoms, 72 k-points) on 16 vCPUs (Intel Xeon), summing to 62 s.", "r²SCAN relaxation (10 atoms, 192 k-points, 6 steps): 16 s on 16 vCPUs (Intel Xeon).", "r²SCAN single point with band energies (10 atoms, 216 k-points, bands at 204 k-points): 12 s on 16 vCPUs (Intel Xeon).", "Together these used 49 vCPU-minutes."]}}